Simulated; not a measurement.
{"formula": "Ca2PbHgCl8", "space_group": "P2/m", "property": "effective masses", "method": {"name": "r²SCAN+rVV10 without spin–orbit coupling or phonons, as the bare bands' conductivity masses, averaged over each edge's carriers at 300 K", "program": "The DFT code and BoltzTraP2 26.3.1", "known_error": "In our tests against HSE06 with spin–orbit coupling, r²SCAN's mean masses were 8% off for the electrons of 12 semiconductors and 13% off for the holes of nine, which were mostly too light."}, "notes": ["A carrier's mass is the harmonic mean over directions.", "The distance to the next band is the least at one k-point, among the states within 0.1 eV of the edge.", "Spin–orbit coupling on its heavy atoms can change the masses markedly.", "Coordinates of k are in the reciprocal axes of the conventional cell.", "The remaining notes are on the crystal's structure and ground state.", "Without spin–orbit coupling, the gap in r²SCAN+rVV10 of a halide of Tl or Pb is typically about 10% too narrow."], "values": {"electron_mass_mₑ": 1.9, "electron_masses_by_direction_mₑ": {"at 10° from [10−1]": 1.1, "along b": 2.5, "at 12° from [101]": 3.7}, "electron_density_of_states_mass_mₑ": 2.2, "effective_density_of_conduction_states_at_300_K_per_cm3": 8.4e+19, "conduction_bottom_at": "zone-boundary point k = (0.5, 0, −0.5)", "distance_to_the_next_conduction_band_eV": 1.47, "hole_mass_mₑ": 1.6, "hole_masses_by_direction_mₑ": {"at 6° from [10−1]": 0.76, "along b": 2.6, "at 8° from [101]": 5.6}, "hole_density_of_states_mass_mₑ": 2.0, "effective_density_of_valence_states_at_300_K_per_cm3": 7.3e+19, "valence_top_at": "zone-boundary point k = (0.5, 0.5, 0)", "distance_to_the_next_valence_band_eV": 0.51}, "structure": {"cell": {"a": 6.203, "b": 8.319, "c": 6.483, "beta": 90.24}, "sites": [["Ca", "2i", 0, 0.2571, 0], ["Pb", "1g", 0.5, 0, 0.5], ["Hg", "1h", 0.5, 0.5, 0.5], ["Cl", "2m", 0.2341, 0, 0.8605], ["Cl", "2n", 0.2452, 0.5, 0.8438], ["Cl", "4o", 0.2532, 0.2674, 0.3467]], "relaxed_in": "r²SCAN+rVV10", "starting_structure": "a calculated one from the Alexandria database"}, "ground_state": {"method": "r²SCAN+rVV10", "program": "dft", "energy_above_hull_meV_per_atom": 47, "magnetic_order": "none"}, "run_times": {"this_property": ["r²SCAN+rVV10 single point with band energies, 5 runs (12 atoms, 36 k-points): from 8 s (bands at 53 k-points) to 28 s (bands at 320 k-points) on 16 vCPUs (Intel Xeon), summing to 91 s.", "BoltzTraP2, band interpolation and Boltzmann transport (12 atoms, 2 bands, 565 irreducible k-points): 3 s on 4 vCPUs (Intel Xeon).", "Together these used 24 vCPU-minutes."]}}